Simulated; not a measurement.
{"formula": "YSc2Au", "space_group": "Cmcm", "property": "Mössbauer parameters", "of": {"nucleus": "197Au"}, "method": {"name": "r²SCAN", "program": "dft", "known_error": "Those of linear gold(I) were 11 to 38% too small, and those of square-planar gold(III) up to 1.9 mm/s off, most of all where the measured one is near zero. These runs use the DFT code's usual PAW data, as the ground state did."}, "notes": ["The hyperfine field rests on the calculated magnetic order, leaves out its orbital and dipolar parts, which can be as large, and isn't given as a value. It has hardly been tested at this nucleus, and may be several times off.", "Spin–orbit coupling is left out, which can move the gradients at and beside Au. In our tests it moved some heavy elements' by next to nothing, and Bi's in Bi₂Se₃ by over half.", "The gradients are those of the magnetic state, whose order, uneven filling of the orbitals or slight distortion can give a site a gradient or an asymmetry that the structure's symmetry forbids.", "The line was fitted to shifts from −1.47 to +2.45 mm/s, so one outside that range may be further off.", "The remaining notes are on the crystal's structure and ground state.", "r²SCAN can give a metal moments that are too large, or that the real one lacks, and can choose the wrong order."], "structure": {"cell": {"a": 3.636, "b": 11.843, "c": 9.16}, "sites": [["Y", "4c", 0, 0.0587, 0.25], ["Sc", "8f", 0, 0.3595, 0.0573], ["Au", "4c", 0, 0.7603, 0.25]], "relaxed_in": "r²SCAN", "starting_structure": "a calculated one from the Alexandria database"}, "values": {"sites": {"Au": {"isomer_shift_mm_per_s": null, "quadrupole_splitting_mm_per_s": 4.01, "Vzz_1e21_V_per_m2": 37.8, "asymmetry": 0.04, "Vzz_axis": "along a", "contact_hyperfine_field_T": null}}}, "ground_state": {"method": "r²SCAN", "program": "dft", "energy_above_hull_meV_per_atom": 84, "magnetic_order": "ferromagnetic"}, "notes_on_the_results": {"notes": ["The parameters are for atoms at rest. Velocities are for the γ ray of 77.3 keV. The splitting has the sign of eQVzz, for the ground level's tabulated quadrupole moment Q of +547 mb (Stone, IAEA, INDC(NDS)-0833, 2021).", "At Au the isomer shift comes out as +6.97 mm/s.", "At Au the calculation gives a contact hyperfine field of +7.2 T, counted as positive along the crystal's net spin moment.", "By Löwdin's projections in the DFT code, Au's d orbitals hold 9.53 electrons, and dxy + dx²−y² − (dxz + dyz)/2 − dz² is −0.02, with z along the axis of Vzz. These counts move charge from anions to cations, so they compare only between sites with like neighbours, and to about 0.03 electron. A positive imbalance makes Vzz more positive, but uneven p orbitals, which aren't counted, often outweigh it.", "The isomer shift is against a source in Pt, from the density at the nucleus by a straight line that is fitted to the measured shifts of 12 sites. It misses those by nearly a fifth of their range, so the shift isn't given as a value."]}, "run_times": {"this_property": ["r²SCAN single point with electric field gradients (8 atoms, 2,100 k-points, spin-polarised): 2.8 min on 16 vCPUs (Intel Xeon).", "r²SCAN single point with electric field gradients on a coarser k-mesh as a check (8 atoms, 960 k-points, spin-polarised): 81 s on 16 vCPUs (Intel Xeon).", "r²SCAN single point (8 atoms, 576 k-points, spin-polarised): 83 s on 16 vCPUs (Intel Xeon).", "Together these used 89 vCPU-minutes."]}}